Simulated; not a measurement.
{"formula": "K3Al2(PO4)3", "space_group": "Pna2_1", "property": "band gap", "method": {"name": "HSE06, without phonons or spin–orbit coupling, but for the values that name the coupling", "program": "dft"}, "structure": {"cell": {"a": 8.653, "b": 16.926, "c": 8.468}, "sites": [["K", "4a", 0.0106, 0.0982, 0], ["K", "4a", 0.046, 0.856, 0.0261], ["K", "4a", 0.1763, 0.4914, 0.7239], ["Al", "4a", 0.13, 0.332, 0.1829], ["Al", "4a", 0.1501, 0.6607, 0.194], ["P", "4a", 0.1581, 0.2862, 0.8362], ["P", "4a", 0.2074, 0.6874, 0.8288], ["P", "4a", 0.2382, 0.9976, 0.7561], ["O", "4a", 0.0296, 0.294, 0.7095], ["O", "4a", 0.0395, 0.6614, 0.7933], ["O", "4a", 0.0785, 0.2936, 0.9993], ["O", "4a", 0.0883, 0.0297, 0.6912], ["O", "4a", 0.1278, 0.5599, 0.2254], ["O", "4a", 0.1753, 0.1326, 0.2599], ["O", "4a", 0.2099, 0.4248, 0.1535], ["O", "4a", 0.2161, 0.8454, 0.309], ["O", "4a", 0.2158, 0.1994, 0.8279], ["O", "4a", 0.2219, 0.6903, 0.011], ["O", "4a", 0.2261, 0.7743, 0.7732], ["O", "4a", 0.2349, 0.976, 0.929]], "relaxed_in": "r²SCAN", "starting_structure": "a measured one from the Crystallography Open Database"}, "values": {"band_gap_eV": 6.29, "gap_type": "direct", "valence_top_at": "Γ", "conduction_bottom_at": "Γ", "least_direct_gap_eV": 6.29, "band_gap_with_spin_orbit_eV": 6.29}, "ground_state": {"method": "r²SCAN", "program": "dft", "energy_above_hull_meV_per_atom": 0, "band_gap_eV": 5.19, "magnetic_order": "none"}, "notes_on_the_results": {"notes": ["Spin–orbit coupling doesn't change the gap in r²SCAN on this structure, and so is taken not to change HSE06's."], "on_the_method": {"known_error": "In our tests on 19 crystals other than halides to which it gave over 6 eV, HSE06 missed the measured gap, mostly an edge of absorption, by 0.65 eV on average, and was usually too narrow."}}, "run_times": {"this_property": ["HSE06 single point with band energies (80 atoms, 4 k-points, bands at 6 k-points): 1.7 min on 32 vCPUs (Intel Xeon).", "r²SCAN+SOC single point with band energies (80 atoms, 8 k-points, with a search for the band edges over many further k-points): 12 min on 16 vCPUs (AMD EPYC).", "Together these used 4.0 vCPU-hours.", "Of these, the runs added for a study of the band edges with spin–orbit coupling (methods run: r²SCAN+SOC) used 3.1 vCPU-hours.", "A calculation may also rest on runs that weren't added for it."]}}